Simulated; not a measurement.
{"formula": "Ba5Bi3O", "space_group": "I4/mcm", "property": "orbital make-up of the electronic states", "method": {"name": "r²SCAN+rVV10, with Löwdin's projections of the states", "program": "our DFT code", "known_error": "In our tests on 61 crystals, our DFT code and VASP agreed within 0.05 eV on a centre and 1 point on a share nine times in ten, but another choice of orbitals often changes a share by 10 to 60% of itself, and typically moves a centre by 0.1 eV, or by 0.3 for an early metal's d and 0.7 for a metal's p."}, "notes": ["Our DFT code projects the states on free atoms' orbitals, made orthogonal by Löwdin's method, and our own script averages over energy, so counts and shares are approximate.", "A shell's centre is the mean energy of the middle 80% of its filled states, over all its element's atoms, and its marks are the means around their 10% and 90% points. Its count includes its share of the bonds, so a formally empty shell has one too.", "What a shell has below the lowest energy that is counted, as in the 2s bands of N, O and F, is left out, so its count can be short.", "Energies are from the valence-band top, and states are counted down to −12 eV, or −17 for Ba 5p and Bi 6s. A shell may have gaps between its marks, so its centre is a mean and needn't be a level. Weight in a distant band can pull a mark far out, and the centre too.", "The shares of the highest filled and the lowest empty state are means over any states that are degenerate with them. Those within 0.3 eV can differ, since a flatter band nearby can outweigh that state.", "The rest of the states lies in shells that aren't named, such as most elements' outer s, or in no orbital, as between the atoms. Most metals' empty p shells aren't projected on, so their neighbours' counts and shares take in part of that weight.", "The empty d shell of Ba is projected on for the shares, and not for the counts.", "The d shell of Ba is wide enough to take in part of the neighbours' states, so its weight in the filled states can be too high.", "These states are calculated without spin–orbit coupling, which would split Ba 5p and Bi 6p, and could mix or swap the make-up of the band edges.", "The remaining notes are on the crystal's structure and ground state.", "The ground state's band edges weren't searched for again with spin–orbit coupling, so its gap with that may be too wide. The ground state's two gaps alone don't show whether spin–orbit coupling has inverted the bands.", "Without spin–orbit coupling, the gap in r²SCAN+rVV10 of a compound of Pb, Bi or Po can be far wider than the real one, as it is in PbTe and Bi₂Te₃.", "With spin–orbit coupling a gap in r²SCAN+rVV10 is usually too narrow, unless the bands are inverted, so it needn't be nearer the real one than the gap without.", "r²SCAN+rVV10 can choose the wrong magnetic order, or give one to a crystal that really has none."], "values": {"filled_shells": {"Ba 5p": {"electrons_per_atom": 5.9, "centre_eV": -13.6, "lower_mark_eV": -14.0, "upper_mark_eV": -13.1}, "Bi 6s": {"electrons_per_atom": 1.8, "centre_eV": -9.79, "lower_mark_eV": -10.4, "upper_mark_eV": -9.5}, "Bi 6p": {"electrons_per_atom": 4.6, "centre_eV": -1.24, "lower_mark_eV": -2.1, "upper_mark_eV": -0.6}, "O 2p": {"electrons_per_atom": 5.3, "centre_eV": -3.18, "lower_mark_eV": -3.3, "upper_mark_eV": -2.8}}, "shares_within_0.3_eV_of_the_valence_band_top_percent": {"Bi 6p": 60, "Ba 5d": 31, "Bi 6s": 2, "O 2p": 1, "the rest": 6}, "shares_within_0.3_eV_of_the_conduction_band_bottom_percent": {"Bi 6p": 53, "Ba 5d": 37, "Bi 6s": 1, "O 2p": 1, "the rest": 7}, "shares_of_the_highest_filled_state_percent": {"Bi 6p": 62, "Ba 5d": 30, "O 2p": 2, "Bi 6s": 1, "the rest": 4}, "shares_of_the_lowest_empty_state_percent": {"Bi 6p": 52, "Ba 5d": 33, "Bi 6s": 3, "the rest": 12}}, "structure": {"cell": {"a": 9.3, "c": 15.952}, "sites": [["Ba", "4c", 0, 0, 0], ["Ba", "16l", 0.1508, 0.6508, 0.1538], ["Bi", "4a", 0, 0, 0.25], ["Bi", "8h", 0.3625, 0.8625, 0], ["O", "4b", 0, 0.5, 0.25]], "relaxed_in": "r²SCAN+rVV10", "starting_structure": "a calculated one from the Alexandria database"}, "ground_state": {"method": "r²SCAN+rVV10", "program": "our DFT code", "energy_above_hull_meV_per_atom": 4, "magnetic_order": "antiferromagnetic"}, "notes_on_the_results": {"notes": ["The highest energy at which Ba 5p holds most of the states is −12.65 eV, and the next band begins 2.30 eV above that."]}, "run_times": {"this_property": ["Our DFT code, r²SCAN+rVV10 single point with density of states, 2 runs (36 atoms, 3×3×3 k-mesh, 180-point k-mesh for the density of states, spin-polarised): 5.8 to 6.2 min each on 16 vCPUs (AMD EPYC).", "Of these, the runs added for the analysis of the shells (methods run: r²SCAN+rVV10) used 93 vCPU-minutes.", "Of these, the runs added for the analysis of the band edges (methods run: r²SCAN+rVV10) used 1.7 vCPU-hours.", "A calculation may also rest on runs that weren't added for it."]}}